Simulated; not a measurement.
{"formula": "SrCrO3", "space_group": "P2_1/m", "property": "electric field gradients and quadrupole couplings", "method": {"name": "r²SCAN+U (U = 1 eV on Cr)", "program": "dft", "known_error": "In our tests on 74 crystals, none a known magnet or with a U, 83 quadrupole couplings lay typically 10% from the measured ones, but small ones can be far off, and in four salts with nearly degenerate d orbitals Fe's Mössbauer splittings were mostly 1.6 to 3 times too large."}, "notes": ["The gradients are for atoms at rest. Vzz is the tensor's principal value of largest size. A coupling is the size of eQVzz/h, for the isotope's tabulated quadrupole moment Q (Stone, IAEA, INDC(NDS)-0833, 2021). A site's number counts its element's sites in the structure's order.", "The gradients are those of the magnetic state, whose order, uneven filling of the orbitals or slight distortion can give a site a gradient or an asymmetry that the structure's symmetry forbids. Where it makes a site's atoms differ, the largest is given. An NQR line leaves out the hyperfine field of that order, which would split it.", "The remaining notes are on the crystal's structure and ground state.", "r²SCAN+U can choose the wrong magnetic order, or give one to a crystal that really has none.", "With a U, an order of the d orbitals can distort a crystal far more than it really does."], "caution": "Some of these results are doubtful; see the notes after them.", "values": {"sites": {"Sr1": {"Vzz_1e21_V_per_m2": 1.57, "asymmetry": 0.51, "isotope": "87Sr", "quadrupole_coupling_size_MHz": 11.6, "highest_NQR_line_MHz": 1.89}, "Sr2": {"Vzz_1e21_V_per_m2": -1.93, "asymmetry": 0.79, "isotope": "87Sr", "quadrupole_coupling_size_MHz": 14.2, "highest_NQR_line_MHz": 2.24}, "Cr1": {"Vzz_1e21_V_per_m2": -5.22, "asymmetry": 0.44, "isotope": "53Cr", "quadrupole_coupling_size_MHz": 18.9, "highest_NQR_line_MHz": 9.77}, "Cr2": {"Vzz_1e21_V_per_m2": -7.15, "asymmetry": 0.24, "isotope": "53Cr", "quadrupole_coupling_size_MHz": 25.9, "highest_NQR_line_MHz": 13.1}, "O1": {"Vzz_1e21_V_per_m2": -6.57, "asymmetry": 0.11, "Vzz_axis": "along a", "isotope": "17O", "quadrupole_coupling_size_MHz": 4.06, "highest_NQR_line_MHz": 1.22}, "O2": {"Vzz_1e21_V_per_m2": -5.5, "asymmetry": 0.17, "Vzz_axis": "at 83° to its shortest bond (to Cr)", "isotope": "17O", "quadrupole_coupling_size_MHz": 3.4, "highest_NQR_line_MHz": 1.01}, "O3": {"Vzz_1e21_V_per_m2": -6.12, "asymmetry": 0.26, "Vzz_axis": "at 83° to its shortest bond (to Cr)", "isotope": "17O", "quadrupole_coupling_size_MHz": 3.79, "highest_NQR_line_MHz": 1.12}, "O4": {"Vzz_1e21_V_per_m2": 7.06, "asymmetry": 0.39, "Vzz_axis": "towards a neighbouring Cr", "isotope": "17O", "quadrupole_coupling_size_MHz": 4.37, "highest_NQR_line_MHz": 1.27}, "O5": {"Vzz_1e21_V_per_m2": 4.36, "asymmetry": 0.2, "Vzz_axis": "towards a neighbouring Cr", "isotope": "17O", "quadrupole_coupling_size_MHz": 2.7, "highest_NQR_line_MHz": 0.803}, "O6": {"Vzz_1e21_V_per_m2": 6.29, "asymmetry": 0.82, "Vzz_axis": "towards a neighbouring Cr", "isotope": "17O", "quadrupole_coupling_size_MHz": 3.89, "highest_NQR_line_MHz": 1.06}}}, "structure": {"cell": {"a": 5.43, "b": 13.416, "c": 5.435, "beta": 119.17}, "sites": [["Sr", "2e", 0.0028, 0.25, 0.9825], ["Sr", "4f", 0.3352, 0.0944, 0.6593], ["Cr", "2a", 0, 0, 0], ["Cr", "4f", 0.3335, 0.6553, 0.6802], ["O", "2e", 0.514, 0.25, 0.0087], ["O", "2e", 0.5188, 0.25, 0.4773], ["O", "2e", 0.974, 0.25, 0.4734], ["O", "4f", 0.159, 0.5811, 0.3274], ["O", "4f", 0.1599, 0.5806, 0.8346], ["O", "4f", 0.3402, 0.0817, 0.167]], "relaxed_in": "r²SCAN+U (U = 1 eV on Cr)", "starting_structure": "a calculated one from the Materials Project"}, "ground_state": {"method": "r²SCAN+U", "program": "dft", "energy_above_hull_meV_per_atom": 36, "magnetic_order": "antiferromagnetic"}, "notes_on_the_results": {"notes": ["By Löwdin's projections, O1's p orbital along the axis of Vzz holds 1.76 electrons, and the two across it 1.60 each on average; O4's p orbital along the axis of Vzz holds 1.55 electrons, and the two across it 1.71 each on average; O6's p orbital along the axis of Vzz holds 1.55 electrons, and the two across it 1.70 each on average. These counts move charge from anions to cations, so they compare only between sites with like neighbours, and to about 0.03 electron. In our tests an imbalance of under 0.2 electron followed the gradient poorly.", "Where the asymmetry is near 1, Vzz's sign and axis say little.", "The remaining notes are on the crystal's structure and ground state.", "The crystal's relaxation began in space group P6_3/mmc with 30 atoms in the primitive cell, and didn't keep that symmetry.", "The electrons with a U may settle in several states, and this is the lowest that a search found in this cell.", "In our tests on oxides of tetravalent or pentavalent Cr, so narrow a gap in r²SCAN with a U was typically a quarter of HSE06's. So it may be several times too narrow, though the only one that we could set against measurement was too wide."]}, "run_times": {"this_property": ["r²SCAN+U single point with electric field gradients (60 atoms, 72 k-points, spin-polarised): 3.5 min on 16 vCPUs (AMD EPYC).", "r²SCAN+U single point (60 atoms, 72 k-points, spin-polarised): 3.6 min on 16 vCPUs (AMD EPYC).", "Together these used 1.9 vCPU-hours."]}}